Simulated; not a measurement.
{"material": "ZrO2 with Ba on 3.12% of the cation sites and compensating vacancies on 1.56% of the O sites, as a (111) film at 0% biaxial strain", "series": ["Fluorite oxides with 1 Ba on cation sites and 1 anion vacancy, in a cell of 32 formula units, as a (111) film at 0% strain: the host changes", "ZrO2 with 1 X on cation sites and 1 anion vacancy, in a cell of 32 formula units, as a (111) film at 0% strain: the element X changes", "ZrO2 with n Ba on cation sites and n anion vacancies, in a cell of 32 formula units, as a (111) film at 0% strain: the number n changes", "ZrO2 with 1 Ba on cation sites and 1 anion vacancy, in a cell of 32 formula units, as a (111) film: the strain changes"], "method": "Plane-wave PAW DFT in our DFT code, with static nuclei, in a neutral periodic cell of 32 formula units, Zr31BaO63. Structures were searched with the learned potential PET-MAD, which also proposed the steps, and relaxed on r²SCAN+rVV10's forces at the k-point (¼, ¼, ¼). Values in r²SCAN, PBEsol and LDA are each relaxed again in that functional, on its own lattice, and HSE06's are single points on the r²SCAN+rVV10 structures. Energies, gaps and charges are taken on four k-points that include Γ, after a search for lower electronic states, which also tries spin in the main method, and in the others if the gap is narrow. A gap is between the last filled and the first empty level there, a defect's included. The smooth cutoff is centred at 570 eV, or 510 eV in HSE06. The film is a bulk cell with no surfaces, whose plane is held at this strain from the same composition's stress-free polar phase (positive is tensile). It can stretch and shear out of that plane. The polar phase's long axis is a, its polar and spacer layers alternate along b, and its polar axis is c. Space groups are those of the pure oxides. Each phase was tested for a plateau by relaxing its atoms further, towards 0.001 eV/Å, and then its cell if they moved, and any fall of over 0.5 meV per formula unit was kept. The cations are in one fixed quasi-random arrangement. Coordinations are Hoppe's effective ones, with their weighted bond lengths. PET-MAD tried each compensating vacancy or guest anion on each site in turn, separately in each stress-free phase. The search for the tetragonal phase leans against forms in which Hf and Zr lose their eighth bond, and of two searches for a sevenfold phase, one that keeps it whole is preferred to one that half collapses. Each rival phase is clamped to the same plane, in the lowest of the orientations that fit it best. The polar phase has the film's named orientation, and is listed again in its own lowest one, which is the fair match for its rivals. Lattices are in the first one's axes. The orientations that are tried follow the pure phase's shape and symmetry, so with dopants or vacancies an untried one can lie lower. Only a second search, over more orientations, found the monoclinic phase. The first search's cell relaxed to a structure nearer to the tetragonal phase, and ended 26.3 meV per formula unit lower in r²SCAN+rVV10. The other methods keep the main one's orientations, which needn't be their lowest, as the functionals differ in how far they favour a denser one. A phase that wasn't found may last in an orientation that fits less well. Two cells' levels are lined up by the mean electrostatic potential at their O atoms. There is no vibrational, surface or interface energy.", "known_errors": ["The checks against measurements give mean differences, for r²SCAN+rVV10 unless another method is named. Our marks were set beforehand. A value's is in brackets, and changes between compositions or stresses have to be within 50% of their size, with 80% going the right way.", "The polar phase's lattice constants, against measured ones of HfO2 with Ce, Y or Zr and of ZrO2: 0.6% off on 16 values (mark 1%). This met our marks.", "The HSE06 gap, against a film of Hf0.5Zr0.5O2: 6% too high on 1 value (mark 10%). This met our marks.", "The tetragonal phase's energy over the monoclinic's at 0 K, against the heats of that change in hot HfO2 and ZrO2: 28% too high on 2 values (mark 30%); the change is 98% off. This missed our marks.", "Whether the dopants with which one lab found a high remanent polarisation (Y, La, Sr, Ba, Nd, Sm and Er) favour polar over monoclinic HfO2, at 6.25%, more than those with a low one (Al, Ga, In, Mg, Co and Ni): 42 of 42 pairs go the right way. This met our marks. The order within either group wasn't tested.", "Which way HfO2's phases move with more Y, Sr, Ba, Mg or Ce, against experiment: 5 of 6 go the right way. This met our marks. The wrong one is Mg's.", "Other dopants weren't checked, nor the effects of vacancies or strain.", "VASP's r²SCAN+rVV10 differs by 6% on 23 energies (of 36 meV per formula unit on average).", "In undoped crystals, on 33 energies (of 47 meV per formula unit on average), the differences from the RPA are 6% for r²SCAN+rVV10, 33% for r²SCAN, 13% for PBEsol, 35% for LDA and 50% for HSE06.", "A doped cell's stress-free phases are searched twice, the second time harder. So a lower form may remain.", "Another quasi-random arrangement of the dopants changed 84 energies between phases by 24% on average, and 28 meV per formula unit at most."], "doubts": ["Some of these results are doubtful; see the notes after them."], "energy_over_the_polar_phase_meV_per_formula_unit": {"monoclinic (P2₁/c)": {"r²SCAN+rVV10": 53.9, "r²SCAN": 53.9, "PBEsol": 49.3, "LDA": 54.1, "HSE06": 59.3, "methods_agree_on_the_sign": "yes"}, "antipolar orthorhombic (Pbca)": {"r²SCAN+rVV10": -13.2, "r²SCAN": -10.3, "PBEsol": -10.8, "LDA": -12.2, "HSE06": -8.2, "methods_agree_on_the_sign": "yes"}, "tetragonal (P4₂/nmc)": {"r²SCAN+rVV10": 26.2, "r²SCAN": 28.3, "PBEsol": 24.1, "LDA": 12.3, "HSE06": 27.8, "methods_agree_on_the_sign": "yes"}, "best-oriented polar": {"r²SCAN+rVV10": 0.0, "r²SCAN": 0.0, "PBEsol": 0.0, "LDA": 0.0, "HSE06": 0.0, "methods_agree_on_the_sign": "too close to tell"}}, "lowest_of_these": {"r²SCAN+rVV10": "antipolar", "r²SCAN": "antipolar", "PBEsol": "antipolar", "LDA": "antipolar", "HSE06": "antipolar"}, "changes": {"from": "ZrO2 with Ba on 3.12% of the cation sites and compensating vacancies on 1.56% of the O sites, stress-free", "the monoclinic (P2₁/c) phase's energy over that of the polar phase in the film's named orientation, in meV per formula unit": {"r²SCAN+rVV10": 74.2, "r²SCAN": 88.8, "PBEsol": 86.3, "LDA": 78.4, "HSE06": 105.0, "methods_agree_on_the_sign": "yes"}, "the antipolar orthorhombic (Pbca) phase's energy over that of the polar phase in the film's named orientation, in meV per formula unit": {"r²SCAN+rVV10": 1.0, "r²SCAN": 0.9, "PBEsol": 0.7, "LDA": 0.8, "HSE06": 0.9, "methods_agree_on_the_sign": "too close to tell"}, "the tetragonal (P4₂/nmc) phase's energy over that of the polar phase in the film's named orientation, in meV per formula unit": {"r²SCAN+rVV10": -1.3, "r²SCAN": -1.2, "PBEsol": -1.2, "LDA": -0.1, "HSE06": -1.3, "methods_agree_on_the_sign": "too close to tell"}, "the polar phase's gap, in eV": {"r²SCAN+rVV10": 0.0, "r²SCAN": 0.0, "PBEsol": 0.01, "LDA": 0.01, "HSE06": 0.0, "methods_agree_on_the_sign": "too close to tell"}, "the polar phase's last filled and first empty levels, in eV": {"HSE06": [0.0, 0.0]}}, "phases": {"polar orthorhombic (Pca2₁)": {"search": "PET-MAD relaxed 17 starts, of which 17 kept this phase, and r²SCAN+rVV10 refined 1.", "r²SCAN+rVV10": {"a_b_c_A": [5.291, 5.063, 5.106], "volume_per_cation_site_A3": 34.2, "by_element": {"Ba": {"coordination": 7.0, "bond_A": 2.6, "bader_charge_e": 1.53}, "Zr": {"coordination": 6.6, "bond_A": 2.143, "bader_charge_e": 2.68}, "O": {"coordination": 3.3, "bond_A": 2.143, "bader_charge_e": -1.34}}, "mean_anion_shifts_from_fluorite_A": {"tetragonal_along_a": 0.356, "polar_along_c": 0.291, "antipolar_along_c": 0.286}, "mean_stress_in_the_plane_GPa": -0.2, "rms_shift_from_the_pure_phase_A": 0.13}, "r²SCAN": {"a_b_c_A": [5.307, 5.075, 5.122]}, "PBEsol": {"a_b_c_A": [5.276, 5.053, 5.094]}, "LDA": {"a_b_c_A": [5.232, 5.018, 5.052]}, "gap_eV": {"r²SCAN+rVV10": 4.21, "r²SCAN": 4.22, "PBEsol": 3.7, "LDA": 3.7, "HSE06": 5.29}, "lowest_sites_found": [{"what": "anion vacancy", "bonded_sites": ["Ba", "Zr", "Zr"], "nearest_dopant_A": 2.0}]}, "monoclinic (P2₁/c)": {"search": "PET-MAD relaxed 33 starts, of which 26 kept this phase, and r²SCAN+rVV10 refined 9.", "r²SCAN+rVV10": {"a_b_c_A": [5.101, 5.304, 4.949], "angles_deg": [89.0, 94.1, 89.4], "volume_per_cation_site_A3": 33.38, "by_element": {"Ba": {"coordination": 6.5, "bond_A": 2.588, "bader_charge_e": 1.52}, "Zr": {"coordination": 6.5, "bond_A": 2.127, "bader_charge_e": 2.67}, "O": {"coordination": 3.2, "bond_A": 2.123, "bader_charge_e": -1.34}}, "mean_stress_in_the_plane_GPa": -7.4}, "r²SCAN": {"a_b_c_A": [5.123, 5.317, 4.959], "angles_deg": [89.1, 94.1, 89.4]}, "PBEsol": {"a_b_c_A": [5.088, 5.296, 4.932], "angles_deg": [89.1, 94.1, 89.4]}, "LDA": {"a_b_c_A": [5.036, 5.259, 4.898], "angles_deg": [89.0, 94.2, 89.5]}, "gap_eV": {"r²SCAN+rVV10": 4.26, "r²SCAN": 4.27, "PBEsol": 3.7, "LDA": 3.69, "HSE06": 5.31}, "last_filled_and_first_empty_levels'_shifts_from_the_polar_phase_eV": {"HSE06": [-0.05, -0.03]}, "lowest_sites_found": [{"what": "anion vacancy", "bonded_sites": ["Ba", "Zr", "Zr"], "nearest_dopant_A": 2.1}]}, "antipolar orthorhombic (Pbca)": {"search": "PET-MAD relaxed 19 starts, of which 19 kept this phase, and r²SCAN+rVV10 refined 2.", "r²SCAN+rVV10": {"a_b_c_A": [5.287, 5.05, 5.119], "angles_deg": [90.0, 90.0, 90.2], "volume_per_cation_site_A3": 34.17, "by_element": {"Ba": {"coordination": 7.2, "bond_A": 2.619, "bader_charge_e": 1.54}, "Zr": {"coordination": 6.7, "bond_A": 2.148, "bader_charge_e": 2.69}, "O": {"coordination": 3.3, "bond_A": 2.147, "bader_charge_e": -1.34}}, "mean_stress_in_the_plane_GPa": 1.3}, "r²SCAN": {"a_b_c_A": [5.299, 5.065, 5.133], "angles_deg": [90.0, 90.0, 90.2]}, "PBEsol": {"a_b_c_A": [5.273, 5.04, 5.106], "angles_deg": [90.0, 89.9, 90.2]}, "LDA": {"a_b_c_A": [5.232, 5.003, 5.065], "angles_deg": [90.1, 89.9, 90.2]}, "gap_eV": {"r²SCAN+rVV10": 4.24, "r²SCAN": 4.24, "PBEsol": 3.71, "LDA": 3.72, "HSE06": 5.34}, "last_filled_and_first_empty_levels'_shifts_from_the_polar_phase_eV": {"HSE06": [-0.1, -0.05]}, "lowest_sites_found": [{"what": "anion vacancy", "bonded_sites": ["Ba", "Zr", "Zr"], "nearest_dopant_A": 2.0}]}, "tetragonal (P4₂/nmc)": {"search": "PET-MAD relaxed 27 starts, of which 26 kept this phase, and r²SCAN+rVV10 refined 2.", "r²SCAN+rVV10": {"a_b_c_A": [5.221, 5.113, 5.111], "angles_deg": [89.4, 90.8, 90.2], "volume_per_cation_site_A3": 34.1, "by_element": {"Ba": {"coordination": 7.4, "bond_A": 2.585, "bader_charge_e": 1.53}, "Zr": {"coordination": 6.5, "bond_A": 2.149, "bader_charge_e": 2.69}, "O": {"coordination": 3.3, "bond_A": 2.152, "bader_charge_e": -1.35}}, "mean_stress_in_the_plane_GPa": 0.7, "rms_shift_from_the_pure_phase_A": 0.2, "share_of_Hf_and_Zr_with_eight_bonds_of_those_that_vacancies_allow": 0.88}, "r²SCAN": {"a_b_c_A": [5.243, 5.123, 5.123], "angles_deg": [89.5, 90.8, 90.2]}, "PBEsol": {"a_b_c_A": [5.2, 5.101, 5.099], "angles_deg": [89.4, 90.8, 90.3]}, "LDA": {"a_b_c_A": [5.141, 5.064, 5.062], "angles_deg": [89.4, 91.0, 90.5]}, "gap_eV": {"r²SCAN+rVV10": 4.41, "r²SCAN": 4.43, "PBEsol": 3.86, "LDA": 3.82, "HSE06": 5.53}, "last_filled_and_first_empty_levels'_shifts_from_the_polar_phase_eV": {"HSE06": [-0.03, 0.2]}, "lowest_sites_found": [{"what": "anion vacancy", "bonded_sites": ["Ba", "Zr", "Zr", "Zr"], "nearest_dopant_A": 2.1}]}, "best-oriented polar": {"search": "PET-MAD relaxed 21 starts, of which 21 kept this phase, and r²SCAN+rVV10 refined 2.", "r²SCAN+rVV10": {"a_b_c_A": [5.291, 5.063, 5.106], "volume_per_cation_site_A3": 34.2, "by_element": {"Ba": {"coordination": 7.0, "bond_A": 2.6, "bader_charge_e": 1.53}, "Zr": {"coordination": 6.6, "bond_A": 2.143, "bader_charge_e": 2.68}, "O": {"coordination": 3.3, "bond_A": 2.143, "bader_charge_e": -1.34}}, "mean_stress_in_the_plane_GPa": -0.2}, "r²SCAN": {"a_b_c_A": [5.307, 5.075, 5.122]}, "PBEsol": {"a_b_c_A": [5.276, 5.053, 5.094]}, "LDA": {"a_b_c_A": [5.232, 5.018, 5.052]}, "gap_eV": {"r²SCAN+rVV10": 4.21, "r²SCAN": 4.22, "PBEsol": 3.7, "LDA": 3.7, "HSE06": 5.29}, "last_filled_and_first_empty_levels'_shifts_from_the_polar_phase_eV": {"HSE06": [0.0, 0.0]}}, "non-polar orthorhombic (Pbcn)": {"not_found": "It wasn't found without stress, so it wasn't tried as a film."}}, "r²SCAN+rVV10_structure_of_the_polar_phase": {"cell_A": [[10.582, 0.001, -0.008], [0.0, 10.126, -0.008], [0.0, 0.001, 10.212]], "fractional_positions": {"Ba": "0.9921 0.9684 0.9894", "Zr": "0.0191 0.0105 0.4985; 0.9875 0.2401 0.2448; 0.9869 0.2440 0.7508; 0.0162 0.5171 0.0021; 0.0183 0.5037 0.4975; 0.9850 0.7394 0.2606; 0.9907 0.7338 0.7297; 0.2337 0.0120 0.2519; 0.2376 0.0121 0.7499; 0.2603 0.2394 0.9983; 0.2664 0.2417 0.4993; 0.2353 0.5110 0.2489; 0.2367 0.5082 0.7523; 0.2727 0.7441 0.0008; 0.2715 0.7448 0.5022; 0.5158 0.0128 0.0006; 0.5182 0.0123 0.4992; 0.4830 0.2434 0.2490; 0.4853 0.2429 0.7498; 0.5110 0.5057 0.0012; 0.5168 0.5087 0.5023; 0.4839 0.7436 0.2531; 0.4877 0.7436 0.7504; 0.7361 0.0151 0.2471; 0.7361 0.0142 0.7453; 0.7641 0.2467 0.0011; 0.7697 0.2425 0.4987; 0.7350 0.5066 0.2546; 0.7371 0.5094 0.7538; 0.7463 0.7375 0.0131; 0.7640 0.7446 0.5037", "O": "0.1364 0.1475 0.1294; 0.1186 0.1481 0.3762; 0.1345 0.1446 0.6219; 0.1254 0.1591 0.8676; 0.0670 0.4155 0.1789; 0.1855 0.4099 0.4286; 0.0694 0.4129 0.6784; 0.1851 0.4191 0.9338; 0.1335 0.6538 0.1257; 0.1185 0.6430 0.3775; 0.1377 0.6441 0.6231; 0.1121 0.6549 0.8744; 0.0702 0.9094 0.2233; 0.1923 0.9172 0.4488; 0.0646 0.9138 0.6951; 0.2089 0.9079 0.9249; 0.3846 0.1073 0.1234; 0.3687 0.1079 0.3753; 0.3868 0.1088 0.6247; 0.3694 0.1075 0.8744; 0.3178 0.3435 0.1809; 0.4355 0.3418 0.4315; 0.3183 0.3433 0.6799; 0.4321 0.3414 0.9287; 0.3848 0.6067 0.1276; 0.3674 0.6079 0.3763; 0.3873 0.6074 0.6266; 0.3665 0.6088 0.8754; 0.3215 0.8438 0.1818; 0.4378 0.8430 0.4303; 0.3224 0.8415 0.6816; 0.4509 0.8378 0.9338; 0.6302 0.1473 0.1238; 0.6187 0.1453 0.3730; 0.6352 0.1485 0.6230; 0.6130 0.1428 0.8745; 0.5678 0.4086 0.1795; 0.6838 0.4097 0.4306; 0.5701 0.4131 0.6840; 0.6836 0.4159 0.9316; 0.6286 0.6409 0.1330; 0.6157 0.6459 0.3806; 0.6380 0.6453 0.6311; 0.6135 0.6426 0.8801; 0.5758 0.9057 0.1748; 0.6875 0.9119 0.4292; 0.5708 0.9115 0.6787; 0.7094 0.9144 0.9307; 0.8722 0.1191 0.1296; 0.8709 0.1044 0.3753; 0.8867 0.1080 0.6227; 0.8542 0.1309 0.8636; 0.8202 0.3489 0.1781; 0.9347 0.3412 0.4251; 0.8182 0.3466 0.6731; 0.9290 0.3605 0.9215; 0.8795 0.6102 0.1254; 0.8647 0.6079 0.3776; 0.8846 0.6013 0.6241; 0.8686 0.6469 0.8783; 0.8264 0.8476 0.1731; 0.9383 0.8331 0.4474; 0.8218 0.8433 0.6850"}}, "notes_on_the_results": {"doubts": ["The cell that is listed as the monoclinic phase is strongly distorted, and lies 25% of the way to the antipolar phase."]}, "run_times": ["one phase's search with PET-MAD, and its r²SCAN+rVV10 relaxations in our DFT code, 5 runs (95 atoms): 400 to 1,063 s each on 4 vCPUs (AMD EPYC).", "one phase's search with PET-MAD, and its r²SCAN+rVV10 relaxations in our DFT code, 5 runs (95 atoms): 561 to 2,059 s each on 8 vCPUs (AMD EPYC).", "tighter r²SCAN+rVV10 relaxations of the phases in our DFT code, 6 runs (95 atoms): 46 to 208 s each on 8 vCPUs (AMD EPYC, Intel Xeon).", "one phase's r²SCAN+rVV10 relaxations in our DFT code as a clamped film, with starts and steps from PET-MAD, 6 runs (95 atoms): 190 to 1,111 s each on 8 vCPUs (AMD EPYC, Intel Xeon).", "r²SCAN+rVV10 single points in our DFT code, with a search for lower electronic states and Bader charges (95 atoms): 1,020 s on 8 vCPUs (AMD EPYC).", "the phases, bands and saddle relaxed again in r²SCAN, in our DFT code, with steps from PET-MAD, 2 runs (95 atoms): 67 to 1,747 s each on 8 vCPUs (AMD EPYC, Intel Xeon).", "tighter r²SCAN relaxations of the phases in our DFT code, 2 runs (95 atoms): 50 to 575 s each on 8 vCPUs (AMD EPYC, Intel Xeon).", "r²SCAN single points in our DFT code, with a search for lower electronic states (95 atoms): 402 s on 8 vCPUs (AMD EPYC).", "the phases, bands and saddle relaxed again in PBEsol, in our DFT code, with steps from PET-MAD, 2 runs (95 atoms): 57 to 652 s each on 8 vCPUs (AMD EPYC).", "tighter PBEsol relaxations of the phases in our DFT code, 2 runs (95 atoms): 32 to 247 s each on 8 vCPUs (AMD EPYC, Intel Xeon).", "PBEsol single points in our DFT code, with a search for lower electronic states (95 atoms): 101 s on 8 vCPUs (AMD EPYC).", "the phases, bands and saddle relaxed again in LDA, in our DFT code, with steps from PET-MAD, 2 runs (95 atoms): 61 to 1,023 s each on 8 vCPUs (AMD EPYC, Intel Xeon).", "tighter LDA relaxations of the phases in our DFT code, 2 runs (95 atoms): 28 to 218 s each on 8 vCPUs (AMD EPYC, Intel Xeon).", "LDA single points in our DFT code, with a search for lower electronic states (95 atoms): 84 s on 8 vCPUs (AMD EPYC).", "HSE06 single points in our DFT code, with a search for lower electronic states (95 atoms): 4,620 s on 16 vCPUs (Intel Xeon).", "HSE06 single points in our DFT code, with a search for lower electronic states (95 atoms): 58 s on one H100."]}